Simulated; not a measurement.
{"formula": "Ba3PdIn2", "space_group": "C2/c", "property": "orbital make-up of the electronic states", "method": {"name": "r²SCAN, with Löwdin's projections of the states", "program": "our DFT code", "known_error": "In our tests on 61 crystals, our DFT code and VASP agreed within 0.05 eV on a centre and 1 point on a share nine times in ten, but another choice of orbitals often changes a share by 10 to 60% of itself, and typically moves a centre by 0.1 eV, or by 0.3 for an early metal's d and 0.7 for a metal's p."}, "notes": ["Our DFT code projects the states on free atoms' orbitals, made orthogonal by Löwdin's method, and our own script averages over energy, so counts and shares are approximate.", "A shell's centre is the mean energy of the middle 80% of its filled states, over all its element's atoms, and its marks are the means around their 10% and 90% points. Its count includes its share of the bonds, so a formally empty shell has one too.", "Energies are from the Fermi level, and states are counted down to −12 eV, or −17 for Ba 5p, In 5s and In 5p. A shell may have gaps between its marks, so its centre is a mean and needn't be a level. Weight in a distant band can pull a mark far out, and the centre too.", "Densities of states are of both spins, and are converged to about 5%, except beside narrow peaks and in dips. Those at the Fermi level are averaged over about 0.1 eV, so beside a steep edge they take in its tail.", "The rest of the states lies in shells that aren't named, such as most elements' outer s, or in no orbital, as between the atoms. Most metals' empty p shells aren't projected on, so their neighbours' counts and shares take in part of that weight.", "The empty d shell of Ba is projected on for the shares, and not for the counts.", "The d shell of Ba is wide enough to take in part of the neighbours' states, so its weight at the Fermi level can be too high.", "These states are calculated without spin–orbit coupling, which would split Ba 5p and In 5p."], "values": {"filled_shells": {"Ba 5p": {"electrons_per_atom": 6.0, "centre_eV": -14.22, "lower_mark_eV": -14.6, "upper_mark_eV": -14.0}, "Pd 4d": {"electrons_per_atom": 9.6, "centre_eV": -2.62, "lower_mark_eV": -2.9, "upper_mark_eV": -2.2}, "In 5s": {"electrons_per_atom": 1.5, "centre_eV": -5.27, "lower_mark_eV": -6.4, "upper_mark_eV": -2.4}, "In 5p": {"electrons_per_atom": 2.9, "centre_eV": -1.3, "lower_mark_eV": -5.3, "upper_mark_eV": -0.2}}, "states_at_the_fermi_level_per_eV_per_atom": 0.65, "mean_states_per_eV_per_atom_in_ranges_from_the_fermi_level": {"−1.5 to 0 eV": 0.66, "−0.3 to 0 eV": 0.75, "0 to 0.3 eV": 0.65, "0 to 1.5 eV": 0.84}, "shares_at_the_fermi_level_percent": {"Ba 5d": 44, "In 5p": 42, "Pd 4d": 4, "In 5s": 1, "the rest": 9}, "states_at_the_fermi_level_per_eV_per_atom_of_its_element": {"Ba 5d": 0.57, "Pd 4d": 0.14, "In 5s": 0.023, "In 5p": 0.81}}, "structure": {"cell": {"a": 11.308, "b": 11.553, "c": 7.345, "beta": 107.81}, "sites": [["Ba", "4e", 0, 0.0834, 0.25], ["Ba", "8f", 0.1563, 0.3856, 0.0556], ["Pd", "4e", 0, 0.8005, 0.25], ["In", "8f", 0.164, 0.3004, 0.5827]], "relaxed_in": "r²SCAN", "starting_structure": "a calculated one from the Alexandria database"}, "ground_state": {"method": "r²SCAN", "program": "our DFT code", "energy_above_hull_meV_per_atom": 42, "magnetic_order": "none"}, "notes_on_the_results": {"notes": ["Within 1.5 eV of the Fermi level the density of states, per eV and atom and averaged over about 0.1 eV, is highest (1.21) at +1.20 eV. Within 1.5 eV of the Fermi level it is lowest (0.16) at the lower end of that range."]}, "run_times": {"this_property": ["Our DFT code, r²SCAN single point with density of states, 2 runs (12 atoms, 5×5×5 k-mesh, 810-point k-mesh for the density of states): 69 to 84 s each on 16 vCPUs (AMD EPYC).", "Of these, the runs added for the analysis of the shells (methods run: r²SCAN) used 18 vCPU-minutes.", "Of these, the runs added for the analysis of the Fermi level (methods run: r²SCAN) used 22 vCPU-minutes.", "A calculation may also rest on runs that weren't added for it."]}}